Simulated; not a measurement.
{"property": "cleavage", "host": "PtGe", "host_structure": "MnP-type", "plane": "(1 0 0)", "series": ["The cleavage of MnP-type PtGe", "The cleavage of MnP-type crystals on (1 0 0)"], "definition": "The work of separation is the energy to part the crystal at a cut, per unit area, and so is the sum of the two new faces' energies. The rigid one moves the two sides apart with no atom relaxed, and the traction is its slope with the opening. The rigid values are those of the cut that is given, which of those that were tried is the weakest rigidly, without spin. The relaxed ones are those of the slab's own cut, which relaxes lower, and to which any reconstruction, or start that names no cut, belongs. The lowest work also counts any wider cell that was searched. Griffith's toughness is the stress intensity at which a sharp mode-I crack on this plane releases the lowest work, by anisotropic elasticity in plane strain. It is given as a range over the directions of the crack's front. It leaves out lattice trapping and plastic flow, so a ductile metal's real toughness is far higher. The z axis is the plane's normal, so a slab's upper face is (1 0 0).", "method": "r²SCAN in VASP 6.6.1 (a patched build), on 24 atoms that are 17.3 Å thick, in a cell of 3.71 × 6.12 Å, with about 12.5 Å of vacuum once they're apart. The learned potential PET-MAD ranked 8 cuts of the plane's own cell, and searched the lowest for other forms, in 134 relaxations from shakes and bursts of heat. It searched 3 doubled cells likewise, for reconstructions and stepped cuts, in 1362 more. r²SCAN then relaxed the starts that are listed, and every value and structure here is DFT's. No atom was added or removed, and a reconstruction of a longer period would be missed. Proposed forms in which a layer peels off were left out, since in a metastable crystal they begin another phase. So were clean faces on which the search's heat or hard shakes had put an atom on another element's site, or sunk one metal below another, which takes diffusion. The slab's middle, with 5 of its atoms, was held as in the crystal. The rest was relaxed on 20 k-points, and the energy is on 64 k-points, with Methfessel–Paxton smearing of 0.2 eV and, where its faces differ, a dipole correction. A relaxation had that only if the slab has a gap and its two vacuum levels differ by over 1 eV. The closed cell has the same points in the plane, and its cut was opened by lengthening its third vector, with fewer points along that as it opens, which can move the curve's tail by up to 3% of the work. All values are from plane waves to 600 eV and the PAW datasets Pt_sv_GW and Ge_d_GW. Stresses were corrected for the basis's Pulay stress. Moments, parallel on each face, were tried on any d elements among the atoms that lose bonds. A magnetic state is given if it's over 4 meV lower, so where moments are just setting in, a traction can be too high by a few per cent of the peak. PBEsol, RPBE and r²SCAN+rVV10 repeated the key energies, and the traction at r²SCAN's peak, as single points on its structures, strained to their own lattices, but for r²SCAN+rVV10, which is on r²SCAN's. The other functionals had the starting moments of r²SCAN's magnetic states, and tried no others. Bader's charges are from critic2. Neighbours are listed out to 3.03 Å, or to 1.22 times the nearest one's distance if that is more, and gaps are those on the k-mesh. There is no spin–orbit coupling, zero-point motion or temperature.", "known_errors": "The main method missed its check against published measurements, most of them taken from abstracts or at second hand: Griffith's toughness was off by 64% (1.3 MPa√m) at the median of 12 measured planes of metallic crystals, and too low in 9, as plastic flow adds to the real one, and the order was right in 60% of the pairs whose measurements differ by over 30%. The plane of lowest toughness was one that is seen to cleave most readily in 36 of 47 crystals. In a sample of planes, a finer k-mesh or a thicker slab moved the work by under 1%, but by 3% where a face reconstructs deeply. Single points in a second code, our DFT code, on the same structures gave most works within 2%, and all within about 4%. With dispersion a slab still attracts its images: twice the vacuum raised such functionals' works by up to 0.013 J/m², which is 3% of a layered crystal's. A harder search of the wider cells was then added wherever a wider form competes, except in metallic elements, but such a plane may have a still lower one. The traction is that of the cut of the lowest rigid work, and on the learned potential another cut's peak is over 10% lower in 4% of planes.", "doubts": ["Some of these results are doubtful; see the notes after them."], "rigid_work_of_separation_J_per_m2": {"r2SCAN": 3.17, "PBEsol": 3.34, "RPBE": 2.36, "r2SCAN+rVV10": 3.77}, "relaxed_work_of_separation_J_per_m2": {"r2SCAN": 2.51, "PBEsol": 2.82, "RPBE": 1.796, "r2SCAN+rVV10": 3.09}, "relaxed_work_of_separation_in_a_wider_cell_J_per_m2": {"r2SCAN": 2.4, "PBEsol": 2.73, "RPBE": 1.713, "r2SCAN+rVV10": 2.98}, "agreement_on_the_lowest_work": "The methods span 1.27 J/m², or 52% of their mean size.", "peak_traction_GPa": {"r2SCAN": 23.6, "PBEsol": 24.3, "RPBE": 18.8, "r2SCAN+rVV10": 25.2}, "agreement_on_the_traction": "The methods span 6.4 GPa, or 28% of their mean size.", "opening_at_the_peak_r2SCAN_ang": 0.56, "Griffith_toughness_r2SCAN_MPa_sqrt_m": [0.64, 0.7], "stiffness_along_the_normal_r2SCAN_GPa": 242, "cut": {"bonds_broken_in_the_cell": "2 Pt–Ge of 2.48 Å, 4 Pt–Ge of 2.68 Å, 2 Pt–Pt of 2.97 Å", "outermost_atoms": "1 Ge on both faces", "gap_between_its_atomic_planes_ang": 0.73, "bonds_broken_per_nm2": 35.2, "rigid_work_per_broken_bond_r2SCAN_eV": 0.56}, "perfect_crystal_r2SCAN": {"space_group": "Pnma (62)", "conventional_cell_to_which_the_indices_refer": {"a_ang": 5.778, "b_ang": 3.712, "c_ang": 6.124}, "atoms": [{"element": "Ge", "neighbours_ang": "1 Pt at 2.484, 2 Pt at 2.527, 1 Pt at 2.648, 2 Pt at 2.683", "bader_charge_e": 0.64}, {"element": "Pt", "neighbours_ang": "1 Ge at 2.484, 2 Ge at 2.527, 1 Ge at 2.648, 2 Ge at 2.683, 2 Pt at 2.971, 2 Pt at 3.011", "bader_charge_e": -0.64}]}, "rigid_opening_r2SCAN": {"columns": ["opening_ang", "energy_J_per_m2", "traction_GPa"], "rows": ["0 | 0.0 | 0.21", "0.15 | 0.108 | 12.8", "0.3 | 0.358 | 19.7", "0.45 | 0.683 | 22.9", "0.56 | 0.941 | 23.6", "0.6 | 1.035 | 23.5", "0.8 | 1.491 | 21.4", "1.05 | 1.974 | 17.0", "1.4 | 2.451 | 10.3", "1.9 | 2.813 | 4.71", "2.6 | 3.046 | 1.6", "3.6 | 3.135 | 0.39", "apart | 3.172 | –"]}, "starts_on_the_coarser_mesh_r2SCAN": [{"start": "the rigid cut", "cut": {"bonds_broken_in_the_cell": "2 Pt–Ge of 2.48 Å, 4 Pt–Ge of 2.68 Å, 2 Pt–Pt of 2.97 Å", "outermost_atoms": "1 Ge on both faces", "gap_between_its_atomic_planes_ang": 0.73}, "work_J_per_m2": 2.87}, {"start": "the rigid cut", "cut": {"bonds_broken_in_the_cell": "4 Pt–Ge of 2.53 Å, 2 Pt–Ge of 2.65 Å, 2 Pt–Pt of 2.97 Å", "outermost_atoms": "1 Ge on both faces", "shape": "the sides interlock by 0.73 Å"}, "work_J_per_m2": 2.79}, {"start": "the rigid cut", "work_J_per_m2": 2.79}, {"start": "the potential's lowest", "cut": {"bonds_broken_in_the_cell": "2 Pt–Ge of 2.48 Å, 4 Pt–Ge of 2.68 Å, 2 Pt–Pt of 2.97 Å", "outermost_atoms": "1 Ge on both faces", "gap_between_its_atomic_planes_ang": 0.73}, "work_J_per_m2": 2.82}, {"start": "the potential's lowest", "work_J_per_m2": 2.51, "ended": "as the one given"}, {"start": "a shake of the best", "work_J_per_m2": 2.51}, {"start": "the potential's lowest", "cells": 2, "work_J_per_m2": 2.44}, {"start": "the potential's lowest", "cells": 2, "work_J_per_m2": 2.4, "ended": "as the one given"}], "relaxed_slab_r2SCAN": {"its_own_cut": {"bonds_broken_in_the_cell": "1 Pt–Ge of 2.48 Å, 2 Pt–Ge of 2.53 Å, 1 Pt–Ge of 2.65 Å, 2 Pt–Ge of 2.68 Å, 2 Pt–Pt of 2.97 Å", "outermost_atoms": "2 Pt on the upper face and 1 Ge on the lower", "gap_between_its_atomic_planes_ang": 1.07}, "work_function_eV": {"upper_face": 4.57, "lower_face": 4.89}, "outermost_atoms_of_the_upper_face": [{"element": "Ge", "depth_ang": 0.0, "moved_outwards_ang": 1.74, "moved_sideways_ang": 0.45, "neighbours_ang": "2 Pt at 2.391, 1 Pt at 2.470", "bader_charge_e": 0.6}, {"element": "Pt", "depth_ang": 1.37, "moved_outwards_ang": -0.7, "moved_sideways_ang": 1.53, "neighbours_ang": "1 Ge at 2.372, 2 Ge at 2.391, 1 Pt at 2.614, 2 Pt at 2.937", "bader_charge_e": -0.64}, {"element": "Ge", "depth_ang": 1.71, "moved_outwards_ang": 0.75, "moved_sideways_ang": 0.53, "neighbours_ang": "1 Pt at 2.372, 2 Pt at 2.433, 2 Pt at 2.683", "bader_charge_e": 0.7}, {"element": "Pt", "depth_ang": 1.89, "moved_outwards_ang": -1.25, "moved_sideways_ang": 1.68, "neighbours_ang": "2 Ge at 2.433, 1 Ge at 2.470, 1 Ge at 2.659, 1 Pt at 2.873, 2 Pt at 2.937, 2 Pt at 2.982", "bader_charge_e": -0.54}], "outermost_atoms_of_the_lower_face": [{"element": "Ge", "depth_ang": 0.0, "moved_outwards_ang": -0.1, "moved_sideways_ang": 0.05, "neighbours_ang": "1 Pt at 2.474, 2 Pt at 2.601", "bader_charge_e": 0.5}, {"element": "Ge", "depth_ang": 0.62, "moved_outwards_ang": 0.01, "moved_sideways_ang": 0.01, "neighbours_ang": "2 Pt at 2.545, 1 Pt at 2.652, 2 Ge at 3.029", "bader_charge_e": 0.52}, {"element": "Pt", "depth_ang": 1.72, "moved_outwards_ang": -0.03, "moved_sideways_ang": 0.01, "neighbours_ang": "1 Ge at 2.474, 2 Ge at 2.545, 1 Ge at 2.598, 2 Ge at 2.672, 2 Pt at 3.009, 1 Pt at 3.028", "bader_charge_e": -0.8}, {"element": "Pt", "depth_ang": 1.72, "moved_outwards_ang": 0.01, "moved_sideways_ang": 0.01, "neighbours_ang": "1 Ge at 2.513, 2 Ge at 2.544, 2 Ge at 2.601, 1 Ge at 2.652, 3 Pt at 3.010", "bader_charge_e": -0.82}], "structure": {"cell_ang": [[3.712, 0.0, 0.0], [0.0, 6.124, 0.0], [0.0, 0.0, 28.8]], "atoms_ang": ["Ge -0.930 -5.538 6.342", "Ge -2.786 -2.532 6.959", "Pt -0.930 -1.188 8.065", "Pt -2.786 -4.943 8.063", "Ge -0.930 -3.562 9.120", "Ge -2.786 -0.555 9.880", "Pt -0.930 -1.910 11.006", "Pt -2.786 -4.283 11.002", "Ge -0.930 -5.605 12.027", "Ge -2.786 -2.528 12.756", "Pt -0.930 -1.185 13.821", "Pt -2.786 -4.939 13.852", "Ge -0.930 -3.596 14.917", "Ge -2.786 -0.534 15.645", "Pt -0.930 -1.847 16.623", "Pt -2.786 -4.221 16.680", "Ge -0.930 -5.469 17.887", "Ge -2.786 -2.650 18.607", "Pt -0.930 -1.251 19.335", "Pt -2.786 -4.974 19.704", "Ge -0.930 -4.124 21.445", "Ge -2.786 -0.977 23.158", "Pt -0.930 -0.347 21.788", "Pt -2.786 -2.562 21.265"]}}, "slab_in_the_wider_cell_r2SCAN": {"cell": "6.12 × 7.42 Å", "sort": "a reconstruction of the same cut", "work_function_eV": {"upper_face": 4.5, "lower_face": 4.95}, "outermost_atoms_of_the_upper_face": [{"element": "Ge", "depth_ang": 0.0, "neighbours_ang": "2 Pt at 2.453, 1 Pt at 2.474", "bader_charge_e": 0.58}, {"element": "Ge", "depth_ang": 1.17, "neighbours_ang": "1 Pt at 2.345, 2 Pt at 2.372", "bader_charge_e": 0.7}, {"element": "Ge", "depth_ang": 1.62, "neighbours_ang": "2 Pt at 2.386, 1 Pt at 2.423, 1 Pt at 2.572", "bader_charge_e": 0.7}, {"element": "Pt", "depth_ang": 1.81, "neighbours_ang": "1 Ge at 2.345, 1 Ge at 2.386, 1 Ge at 2.453, 1 Pt at 2.717, 1 Pt at 2.768, 1 Pt at 2.842, 1 Pt at 2.893", "bader_charge_e": -0.62}, {"element": "Pt", "depth_ang": 1.85, "neighbours_ang": "2 Ge at 2.376, 1 Ge at 2.474, 4 Pt at 2.837, 1 Ge at 2.907", "bader_charge_e": -0.63}], "outermost_atoms_of_the_lower_face": [{"element": "Ge", "depth_ang": 0.0, "neighbours_ang": "1 Pt at 2.481, 2 Pt at 2.606", "bader_charge_e": 0.5}, {"element": "Ge", "depth_ang": 0.54, "neighbours_ang": "2 Pt at 2.574, 1 Pt at 2.708, 2 Ge at 3.047", "bader_charge_e": 0.5}, {"element": "Pt", "depth_ang": 1.71, "neighbours_ang": "1 Ge at 2.481, 3 Ge at 2.572, 2 Ge at 2.666, 2 Pt at 3.002", "bader_charge_e": -0.81}, {"element": "Pt", "depth_ang": 1.74, "neighbours_ang": "1 Ge at 2.503, 2 Ge at 2.531, 2 Ge at 2.606, 1 Ge at 2.708, 3 Pt at 3.001", "bader_charge_e": -0.83}], "structure": {"cell_ang": [[0.0, 6.124, 0.0], [-7.425, 0.0, 0.0], [0.0, 0.0, 28.8]], "atoms_ang": ["Ge -0.931 -5.498 6.338", "Ge -2.787 -2.506 6.877", "Pt -0.929 -1.167 8.052", "Pt -2.787 -4.932 8.079", "Ge -0.930 -3.523 9.068", "Ge -2.787 -0.560 9.867", "Pt -0.930 -1.925 10.992", "Pt -2.787 -4.279 11.003", "Ge -0.930 -5.622 11.993", "Ge -2.787 -2.528 12.756", "Pt -0.930 -1.185 13.821", "Pt -2.787 -4.939 13.852", "Ge -0.930 -3.596 14.917", "Ge -2.787 -0.534 15.645", "Pt -0.923 -1.849 16.668", "Pt -2.787 -4.245 16.662", "Ge -0.892 -5.596 17.851", "Ge -2.787 -2.753 18.722", "Pt -0.978 -1.322 19.464", "Pt -2.787 -5.096 19.348", "Ge -1.028 -3.455 22.212", "Ge -2.787 -0.367 23.382", "Pt -1.340 0.436 21.571", "Pt -2.787 -2.010 21.533", "Ge 2.783 -5.498 6.338", "Ge 0.926 -2.510 6.874", "Pt 2.780 -1.167 8.052", "Pt 0.926 -4.932 8.077", "Ge 2.782 -3.523 9.068", "Ge 0.926 -0.558 9.866", "Pt 2.781 -1.925 10.992", "Pt 0.926 -4.279 11.001", "Ge 2.782 -5.622 11.993", "Ge 0.926 -2.528 12.756", "Pt 2.782 -1.185 13.821", "Pt 0.926 -4.939 13.852", "Ge 2.782 -3.596 14.917", "Ge 0.926 -0.534 15.645", "Pt 2.774 -1.849 16.668", "Pt 0.926 -4.240 16.696", "Ge 2.743 -5.596 17.851", "Ge 0.926 -2.683 18.629", "Pt 2.830 -1.322 19.464", "Pt 0.926 -5.119 19.537", "Ge 2.879 -3.455 22.212", "Ge 0.926 -0.288 21.761", "Pt 3.192 0.436 21.571", "Pt 0.926 -2.634 21.155"]}}, "notes_on_the_results": {"doubts": ["Even in the plane's own cell, the clean faces are a reconstruction that the search found, and which may need heat to form. Relaxed as they were cut, their work without spin is 0.28 J/m², or 11%, higher."]}, "run_times": ["r²SCAN relaxation of the crystal, in VASP (8 atoms): 1,732 s on 32 vCPUs (AMD EPYC).", "a search of cuts and their faces on the learned potential PET-MAD (24 atoms): 330 s on 16 vCPUs (Intel Xeon).", "r²SCAN relaxation of a slab, in VASP, 16 runs (24 to 48 atoms): 1,261 to 8,340 s each on 32 vCPUs (AMD EPYC, Intel Xeon).", "r²SCAN trial of moments, in VASP, 2 runs (24 to 48 atoms): 1,245 to 2,901 s each on 32 vCPUs (AMD EPYC).", "r²SCAN relaxation of a slab, from a shake, in VASP (24 atoms): 4,184 s on 32 vCPUs (AMD EPYC).", "r²SCAN single point of a slab, in VASP, 7 runs (24 to 48 atoms): 384 to 5,729 s each on 32 vCPUs (AMD EPYC, Intel Xeon).", "r²SCAN single point of the closed cell, in VASP (24 atoms): 630 s on 32 vCPUs (Intel Xeon).", "r²SCAN single point of a partly opened cut, in VASP, 11 runs (24 atoms): 462 to 1,159 s each on 32 vCPUs (AMD EPYC, Intel Xeon).", "PBEsol relaxation of the crystal, in VASP (8 atoms): 300 s on 32 vCPUs (AMD EPYC).", "PBEsol single point of the closed cell, in VASP (24 atoms): 496 s on 32 vCPUs (AMD EPYC).", "PBEsol single point of a slab, in VASP, 4 runs (24 to 48 atoms): 636 to 5,314 s each on 32 vCPUs (AMD EPYC).", "PBEsol single point of a partly opened cut, in VASP (24 atoms): 632 s on 32 vCPUs (AMD EPYC).", "RPBE relaxation of the crystal, in VASP (8 atoms): 331 s on 32 vCPUs (AMD EPYC).", "RPBE single point of the closed cell, in VASP (24 atoms): 454 s on 32 vCPUs (AMD EPYC).", "RPBE single point of a slab, in VASP, 4 runs (24 to 48 atoms): 554 to 3,189 s each on 32 vCPUs (AMD EPYC, Intel Xeon).", "RPBE single point of a partly opened cut, in VASP (24 atoms): 469 s on 32 vCPUs (AMD EPYC).", "r²SCAN+rVV10 single point of the closed cell, in VASP (24 atoms): 844 s on 32 vCPUs (Intel Xeon).", "r²SCAN+rVV10 single point of a slab, in VASP, 4 runs (24 to 48 atoms): 979 to 6,306 s each on 32 vCPUs (AMD EPYC).", "r²SCAN+rVV10 single point of a partly opened cut, in VASP (24 atoms): 1,072 s on 32 vCPUs (Intel Xeon).", "a search of faces in a wider cell on the learned potential PET-MAD, 8 runs (48 atoms): 528 to 1,588 s each on 16 vCPUs (AMD EPYC, Intel Xeon).", "r²SCAN phonons and stiffness of the unstrained crystal, in VASP (32 atoms): 25,734 s on 32 vCPUs (AMD EPYC)."]}